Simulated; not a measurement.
{"material": "Re on InGaAs₂(110)", "family": "semiconductors under one contact", "design": {"semiconductor": "InGaAs2", "face": "(110)", "contact": "Re"}, "name": "Re on InGaAs₂(110)", "semiconductor": "InGaAs2", "semiconductor_face": "(110)", "contact": "Re", "contact_structure": "hcp", "contact_space_group": "P6_3/mmc", "spin": "none, so any magnetic order is left out", "terminating_element": null, "segregated_element": null, "method": "Periodic cells of alternating semiconductor and contact, each with two interfaces and its own orientation of the contact, which takes the strain. The learned potential PET-MAD chose each cell's endings and arrangement. Our DFT code then relaxed all but the semiconductor's middle in r²SCAN (PAW, 480 eV). A barrier joins r²SCAN's Fermi level to the bulk's HSE06 band edges through the electrostatic potential in that middle, with spin–orbit coupling in the valence edge. It and the interface energy are means of the cell's two interfaces. The interface energy is against the bulk semiconductor and the strained contact, whose strain energy is the learned potential's, at the chemical potentials given, which are in the middle of any range that is left free, and against the pure element for any added atoms. That with no reservoir has each cell at the potentials that favour it least, of those that the two crystals allow with the difference between the two mixed elements held as given. A relaxation has settled once its forces are under 0.12 eV/Å and the next step promises under 0.03 eV, or once they are under 0.35 eV/Å and two steps have gained under 0.03 eV.", "check_against_measurements": {"summary": "The calculated electron barriers were compared with 84 published values, for cleanly laid metals and a few silicides on 16 semiconductors, and their difference between two semiconductors under one contact was 0.42 eV off (root mean square), or 0.38 eV without two partly finished cases. Diamond, SiC, GaN and ZnO were then set aside, as their barriers had been 0.6 to 1.2 eV off in separate checks of changing the contact, and on the other eleven it was 0.30 eV off, against 0.58 eV for predicting none, with barriers that were 0.16 eV too low on average, and nearly 0.4 eV on ZnS, ZnTe and CdTe. The difference between two contacts on one III–V crystal was worse than predicting none, and so was that between two nitrides or other such compounds on Si or Ge. On Ge, counting a later comparison, six of the seven contacts that were calculated under 0.35 eV measure 0.49 to 0.60. The ordered alloys, InAs, GaSb, AlSb, AlP, BP, BAs, BeTe, CdSe, the polar faces of CdS, compound contacts on any of these but Si and Ge, hole barriers, interface energies and the effect of changing the face are unchecked.", "properties": {"electron barrier": {"bar": "missed, with an error in a change of 0.42 eV, against a bar of 0.40 and 1.50 for predicting no change, once two partly finished cases are counted", "least_change_taken_as_resolved": "0.45 eV"}}, "failed": {"a barrier's change between two contacts on one III–V crystal": "an error in a change of 0.22 eV, against a bar of 0.40 and 0.17 for predicting no change", "a barrier's change between two nitrides or other such compounds on Si or Ge": "an error in a change of 0.36 eV, against a bar of 0.40 and 0.26 for predicting no change"}}, "notes": ["arsenic's chemical potential is against its layers as r²SCAN relaxed them, which lie much further apart than in grey arsenic", "every interface is clean and at 0 K; the search lets the outer 3 to 4 Å of each crystal mix, which for a reactive metal can take up most or all of the contact, as that may be only 11 Å thick", "the search is short and can miss the lowest arrangement, and the barriers have no image lowering or band bending", "the k-mesh is shifted to leave out the zone's centre, so states at a band's very edge aren't sampled; a negative barrier means that the Fermi level lies in the band, and its size is rough", "VASP supplied the band edges' small steps from the k-mesh to the true extrema, and the spin–orbit shift", "the two mixed elements' chemical potentials differ as the energies of formation of InAs and GaAs do, or as nearly as the contact allows", "InGaAs₂ is an ordered crystal, which stands for the alloy with equal parts"], "caution": "Some of these results are doubtful; see the notes after them.", "electron_barrier_eV": -0.3, "hole_barrier_eV": 0.82, "hse06_band_gap_eV": 0.52, "interface_energy_J_per_m2": 1.3, "interface_energy_with_no_reservoir_J_per_m2": 1.41, "values_are": "means over the cells", "cells_without_a_result": 0, "barrier_standard_error_eV": 0.08, "barrier_standard_error_is": "from the 0.14 eV by which such a contact's cells usually scatter", "chemical_potentials_against_the_elements_eV": {"In": -0.36, "Ga": -0.49, "As": -0.36, "Re": 0.0}, "cells": [{"contact_face": "(0001)", "contact_strains_percent": [0.4, -0.9], "area_angstrom2": 98.4, "formula": "As48Ga24In21Re90", "electron_barrier_eV": -0.24, "hole_barrier_eV": 0.75, "interface_energy_J_per_m2": 1.32, "rough_electron_barriers_at_the_semiconductors_upper_and_lower_faces_from_the_field_in_its_middle_eV": [-0.06, -0.41], "k_mesh": [4, 2, 1], "largest_force_eV_per_angstrom": 0.094, "relaxation_settled": true, "thickest_mixed_layer_angstrom": 0.0, "contact_atoms": 90, "contact_atoms_over_3.6_angstrom_from_the_semiconductors": 60, "structure_from_the_learned_potential": {"lattice_angstrom": [[-8.308, 0.0, 0.0], [-4.154, -11.84, 0.0], [-1.597, 5.213, 36.66]], "species": ["Re", "Re", "Re", "Re", "Re", "Re", "Re", "Re", "Re", "Re", "Re", "Re", "Re", "Re", "Re", "Re", "Re", "Re", "Re", "Re", "Re", "Re", "Re", "Re", "Re", "Re", "Re", "Re", "Re", "Re", "As", "As", "As", "Ga", "As", "As", "As", "Ga", "Ga", "Ga", "As", "In", "As", "As", "In", "As", "In", "In", "Ga", "Ga", "Ga", "Ga", "As", "As", "As", "As", "As", "In", "As", "In", "As", "In", "As", "In", "Ga", "As", "Ga", "As", "Ga", "As", "Ga", "As", "As", "In", "As", "In", "As", "In", "As", "In", "Ga", "As", "Ga", "As", "Ga", "As", "Ga", "As", "As", "In", "As", "In", "As", "In", "As", "In", "Ga", "As", "Ga", "As", "Ga", "As", "Ga", "As", "As", "As", "As", "As", "In", "In", "In", "In", "In", "Ga", "Ga", "Ga", "Ga", "As", "As", "As", "As", "As", "As", "Re", "Re", "Re", "Re", "Re", "Re", "Re", "Re", "Re", "Re", "Re", "Re", "Re", "Re", "Re", "Re", "Re", "Re", "Re", "Re", "Re", "Re", "Re", "Re", "Re", "Re", "Re", "Re", "Re", "Re", "Re", "Re", "Re", "Re", "Re", "Re", "Re", "Re", "Re", "Re", "Re", "Re", "Re", "Re", "Re", "Re", "Re", "Re", "Re", "Re", "Re", "Re", "Re", "Re", "Re", "Re", "Re", "Re", "Re", "Re"], "cartesian_positions_angstrom": [[-10.233, -6.343, -16.02], [-8.828, -8.76, -16.018], [-4.67, -1.643, -15.968], [-10.226, -11.104, -15.956], [-7.433, -6.358, -15.96], [-7.454, -1.632, -15.947], [-4.68, -6.357, -15.949], [-1.904, -1.618, -15.916], [-7.415, -11.1, -15.886], [-3.297, -8.75, -15.896], [-6.066, -4.018, -15.877], [-3.292, -4.003, -15.868], [-6.055, -8.75, -15.87], [-4.694, -11.094, -15.84], [-8.831, -4.007, -15.854], [-8.886, -7.17, -13.941], [-6.058, -2.392, -13.85], [-4.682, -0.074, -13.835], [-6.046, -7.133, -13.826], [-3.257, -7.113, -13.811], [-7.409, -0.06, -13.78], [-8.821, -2.376, -13.772], [-3.292, -2.379, -13.771], [-10.14, -9.536, -13.728], [-7.462, -9.48, -13.721], [-4.66, -4.803, -13.678], [-1.902, -4.816, -13.674], [-7.467, -4.835, -13.672], [-4.71, -9.537, -13.622], [-1.915, -0.042, -13.563], [-3.139, -8.648, -11.86], [-6.09, -3.805, -11.799], [-10.119, -11.224, -11.759], [-7.564, -7.058, -11.764], [-3.257, -3.869, -11.744], [-8.841, -3.88, -11.744], [-6.215, -10.139, -11.67], [-8.492, -0.799, -11.604], [-3.644, -0.798, -11.6], [-4.806, -6.609, -11.599], [-8.25, -7.357, -9.426], [-10.441, -8.792, -9.388], [-8.346, -1.39, -9.258], [-4.008, -1.392, -9.249], [-6.178, -2.835, -9.314], [-4.239, -7.21, -9.196], [-6.182, -8.957, -9.255], [-2.034, -3.116, -9.276], [-8.277, -5.968, -7.303], [-4.151, 0.018, -7.244], [-8.281, 0.013, -7.234], [-4.231, -5.881, -7.19], [-10.378, -10.455, -7.351], [-6.267, -4.519, -7.306], [-6.214, -10.532, -7.227], [-2.071, -4.67, -7.232], [-8.308, -7.283, -5.193], [-10.385, -8.88, -5.193], [-4.154, -7.283, -5.193], [-6.231, -8.88, -5.193], [-4.154, -1.363, -5.193], [-6.231, -2.96, -5.193], [-8.308, -1.363, -5.193], [-2.077, -2.96, -5.193], [-8.308, -5.92, -3.116], [-10.385, -10.478, -3.116], [-4.154, -5.92, -3.116], [-6.231, -10.478, -3.116], [-4.154, 0.0, -3.116], [-6.231, -4.557, -3.116], [-8.308, 0.0, -3.116], [-2.077, -4.557, -3.116], [-8.308, -7.283, -1.038], [-10.385, -8.88, -1.038], [-4.154, -7.283, -1.038], [-6.231, -8.88, -1.038], [-4.154, -1.363, -1.038], [-6.231, -2.96, -1.038], [-8.308, -1.363, -1.038], [-2.077, -2.96, -1.038], [-8.308, -5.92, 1.038], [-10.385, -10.478, 1.038], [-4.154, -5.92, 1.038], [-6.231, -10.478, 1.038], [-4.154, 0.0, 1.038], [-6.231, -4.557, 1.038], [-8.308, 0.0, 1.038], [-2.077, -4.557, 1.038], [-8.308, -7.283, 3.116], [-10.385, -8.88, 3.116], [-4.154, -7.283, 3.116], [-6.231, -8.88, 3.116], [-4.154, -1.363, 3.116], [-6.231, -2.96, 3.116], [-8.308, -1.363, 3.116], [-2.077, -2.96, 3.116], [-8.308, -5.92, 5.193], [-10.385, -10.478, 5.193], [-4.154, -5.92, 5.193], [-6.231, -10.478, 5.193], [-4.154, 0.0, 5.193], [-6.231, -4.557, 5.193], [-8.308, 0.0, 5.193], [-2.077, -4.557, 5.193], [-8.166, -1.322, 7.236], [-4.126, -1.293, 7.271], [-8.3, -7.316, 7.231], [-4.238, -7.28, 7.238], [-6.258, -8.9, 7.191], [-1.989, -2.889, 7.232], [-6.13, -2.943, 7.2], [-10.433, -8.862, 7.299], [-9.138, -4.073, 9.471], [-4.963, -0.472, 9.578], [-7.622, -0.654, 9.611], [-4.779, -6.682, 9.624], [-7.806, -6.873, 9.635], [-10.441, -10.047, 9.7], [-1.994, -0.263, 9.779], [-6.275, -4.104, 9.773], [-10.497, -6.573, 9.823], [-6.233, -9.11, 9.87], [-3.488, -3.098, 9.935], [-3.482, -1.172, 11.62], [-10.418, -8.32, 11.66], [-6.28, -5.885, 11.706], [-0.725, -1.15, 11.795], [-9.054, -5.865, 11.819], [-7.694, -3.49, 11.843], [-11.799, -10.617, 11.84], [-6.285, -10.648, 11.823], [-6.28, -1.192, 11.856], [-9.042, -10.624, 11.854], [-7.66, -8.279, 11.857], [-4.876, -8.265, 11.86], [-3.514, -5.866, 11.858], [-4.932, -3.521, 11.891], [-2.11, -3.495, 11.983], [-10.432, -11.412, 13.932], [-10.43, -6.69, 13.942], [-7.646, -6.679, 13.945], [-3.48, -9.035, 13.956], [-9.06, -9.035, 13.964], [-4.91, -6.676, 13.961], [-4.874, -1.927, 13.98], [-4.885, -11.411, 13.963], [-2.136, -1.905, 13.995], [-6.297, -4.334, 13.988], [-7.658, -11.422, 13.977], [-6.269, -9.044, 13.993], [-7.663, -1.937, 14.025], [-3.517, -4.316, 14.03], [-9.031, -4.33, 14.055], [-9.046, -10.624, 16.219], [-11.812, -10.626, 16.233], [-6.27, -1.146, 16.249], [-6.277, -10.631, 16.232], [-0.736, -1.15, 16.26], [-7.648, -3.524, 16.26], [-3.511, -1.152, 16.285], [-2.119, -3.517, 16.253], [-9.047, -5.911, 16.24], [-4.91, -3.519, 16.228], [-3.502, -5.908, 16.245], [-10.431, -8.262, 16.268], [-6.279, -5.897, 16.256], [-4.885, -8.258, 16.242], [-7.662, -8.258, 16.235], [-9.032, -9.05, 18.476], [-3.509, -9.053, 18.474], [-10.425, -11.401, 18.478], [-6.28, -9.049, 18.48], [-4.894, -11.397, 18.47], [-7.656, -1.951, 18.47], [-7.659, -11.386, 18.465], [-2.118, -1.939, 18.472], [-9.026, -4.318, 18.468], [-4.898, -1.956, 18.476], [-3.521, -4.304, 18.45], [-10.418, -6.666, 18.486], [-6.273, -4.323, 18.508], [-4.902, -6.675, 18.478], [-7.651, -6.68, 18.479]]}, "structure_relaxed_in_r2scan": {"lattice_angstrom": [[-8.308, 0.0, 0.0], [-4.154, -11.84, 0.0], [-1.66, 5.159, 36.774]], "species": ["Re", "Re", "Re", "Re", "Re", "Re", "Re", "Re", "Re", "Re", "Re", "Re", "Re", "Re", "Re", "Re", "Re", "Re", "Re", "Re", "Re", "Re", "Re", "Re", "Re", "Re", "Re", "Re", "Re", "Re", "As", "As", "As", "Ga", "As", "As", "As", "Ga", "Ga", "Ga", "As", "In", "As", "As", "In", "As", "In", "In", "Ga", "Ga", "Ga", "Ga", "As", "As", "As", "As", "As", "In", "As", "In", "As", "In", "As", "In", "Ga", "As", "Ga", "As", "Ga", "As", "Ga", "As", "As", "In", "As", "In", "As", "In", "As", "In", "Ga", "As", "Ga", "As", "Ga", "As", "Ga", "As", "As", "In", "As", "In", "As", "In", "As", "In", "Ga", "As", "Ga", "As", "Ga", "As", "Ga", "As", "As", "As", "As", "As", "In", "In", "In", "In", "In", "Ga", "Ga", "Ga", "Ga", "As", "As", "As", "As", "As", "As", "Re", "Re", "Re", "Re", "Re", "Re", "Re", "Re", "Re", "Re", "Re", "Re", "Re", "Re", "Re", "Re", "Re", "Re", "Re", "Re", "Re", "Re", "Re", "Re", "Re", "Re", "Re", "Re", "Re", "Re", "Re", "Re", "Re", "Re", "Re", "Re", "Re", "Re", "Re", "Re", "Re", "Re", "Re", "Re", "Re", "Re", "Re", "Re", "Re", "Re", "Re", "Re", "Re", "Re", "Re", "Re", "Re", "Re", "Re", "Re"], "cartesian_positions_angstrom": [[-10.218, -6.368, -16.024], [-8.817, -8.752, -16.0], [-4.639, -1.646, -16.008], [-10.201, -11.113, -15.972], [-7.429, -6.373, -15.954], [-7.444, -1.646, -15.978], [-4.672, -6.362, -15.979], [-1.884, -1.634, -15.919], [-7.403, -11.094, -15.912], [-3.277, -8.747, -15.907], [-6.044, -3.996, -15.912], [-3.282, -4.006, -15.894], [-6.044, -8.745, -15.918], [-4.671, -11.102, -15.933], [-8.808, -4.009, -15.902], [-8.869, -7.192, -13.912], [-6.042, -2.417, -13.889], [-4.661, -0.086, -13.894], [-6.034, -7.144, -13.863], [-3.26, -7.126, -13.866], [-7.389, -0.074, -13.856], [-8.797, -2.402, -13.792], [-3.277, -2.407, -13.798], [-10.137, -9.543, -13.781], [-7.437, -9.481, -13.759], [-4.657, -4.802, -13.732], [-1.88, -4.815, -13.802], [-7.435, -4.829, -13.765], [-4.667, -9.548, -13.746], [-1.893, -0.043, -13.706], [-3.126, -8.647, -11.888], [-6.095, -3.764, -11.829], [-10.094, -11.218, -11.799], [-7.468, -7.101, -11.752], [-3.192, -3.984, -11.766], [-8.839, -4.02, -11.758], [-6.153, -10.179, -11.73], [-8.492, -0.826, -11.679], [-3.603, -0.852, -11.68], [-4.788, -6.554, -11.614], [-8.287, -7.355, -9.417], [-10.502, -8.758, -9.383], [-8.327, -1.382, -9.295], [-3.974, -1.381, -9.292], [-6.146, -2.838, -9.314], [-4.295, -7.154, -9.219], [-6.205, -8.961, -9.266], [-1.998, -3.122, -9.294], [-8.275, -5.98, -7.307], [-4.147, 0.019, -7.265], [-8.277, 0.008, -7.25], [-4.238, -5.858, -7.186], [-10.383, -10.446, -7.346], [-6.278, -4.508, -7.293], [-6.209, -10.53, -7.222], [-2.068, -4.662, -7.23], [-8.308, -7.283, -5.193], [-10.385, -8.88, -5.193], [-4.154, -7.283, -5.193], [-6.231, -8.88, -5.193], [-4.154, -1.363, -5.193], [-6.231, -2.96, -5.193], [-8.308, -1.363, -5.193], [-2.077, -2.96, -5.193], [-8.308, -5.92, -3.116], [-10.385, -10.478, -3.116], [-4.154, -5.92, -3.116], [-6.231, -10.478, -3.116], [-4.154, 0.0, -3.116], [-6.231, -4.557, -3.116], [-8.308, 0.0, -3.116], [-2.077, -4.557, -3.116], [-8.308, -7.283, -1.038], [-10.385, -8.88, -1.038], [-4.154, -7.283, -1.038], [-6.231, -8.88, -1.038], [-4.154, -1.363, -1.038], [-6.231, -2.96, -1.038], [-8.308, -1.363, -1.038], [-2.077, -2.96, -1.038], [-8.308, -5.92, 1.038], [-10.385, -10.478, 1.038], [-4.154, -5.92, 1.038], [-6.231, -10.478, 1.038], [-4.154, 0.0, 1.038], [-6.231, -4.557, 1.038], [-8.308, 0.0, 1.038], [-2.077, -4.557, 1.038], [-8.308, -7.283, 3.116], [-10.385, -8.88, 3.116], [-4.154, -7.283, 3.116], [-6.231, -8.88, 3.116], [-4.154, -1.363, 3.116], [-6.231, -2.96, 3.116], [-8.308, -1.363, 3.116], [-2.077, -2.96, 3.116], [-8.308, -5.92, 5.193], [-10.385, -10.478, 5.193], [-4.154, -5.92, 5.193], [-6.231, -10.478, 5.193], [-4.154, 0.0, 5.193], [-6.231, -4.557, 5.193], [-8.308, 0.0, 5.193], [-2.077, -4.557, 5.193], [-8.145, -1.279, 7.257], [-4.103, -1.298, 7.273], [-8.318, -7.295, 7.267], [-4.256, -7.27, 7.268], [-6.278, -8.889, 7.18], [-1.927, -2.894, 7.237], [-6.126, -2.95, 7.233], [-10.449, -8.872, 7.327], [-9.153, -4.119, 9.505], [-4.943, -0.508, 9.635], [-7.615, -0.654, 9.684], [-4.837, -6.7, 9.681], [-7.797, -6.872, 9.702], [-10.46, -10.046, 9.759], [-2.001, -0.304, 9.834], [-6.298, -4.096, 9.842], [-10.518, -6.667, 9.87], [-6.263, -9.166, 9.872], [-3.474, -3.136, 9.951], [-3.501, -1.223, 11.715], [-10.437, -8.379, 11.792], [-6.288, -5.936, 11.834], [-0.74, -1.194, 11.879], [-9.057, -5.925, 11.887], [-7.702, -3.561, 11.919], [-11.817, -10.67, 11.899], [-6.298, -10.678, 11.915], [-6.296, -1.24, 11.906], [-9.064, -10.689, 11.908], [-7.672, -8.325, 11.907], [-4.905, -8.311, 11.898], [-3.535, -5.94, 11.912], [-4.917, -3.581, 11.951], [-2.145, -3.578, 12.006], [-10.447, -11.459, 13.988], [-10.446, -6.741, 13.962], [-7.672, -6.744, 14.021], [-3.507, -9.094, 14.012], [-9.064, -9.102, 14.017], [-4.919, -6.744, 14.029], [-4.894, -1.984, 14.024], [-4.9, -11.48, 14.031], [-2.143, -1.979, 14.003], [-6.297, -4.378, 14.009], [-7.674, -11.492, 14.017], [-6.283, -9.102, 14.003], [-7.668, -2.004, 14.06], [-3.519, -4.372, 14.092], [-9.049, -4.377, 14.089], [-9.067, -10.677, 16.323], [-11.838, -10.68, 16.337], [-6.299, -1.196, 16.343], [-6.299, -10.676, 16.333], [-0.764, -1.206, 16.341], [-7.675, -3.571, 16.363], [-3.529, -1.209, 16.377], [-2.14, -3.564, 16.354], [-9.073, -5.945, 16.323], [-4.92, -3.568, 16.328], [-3.524, -5.955, 16.339], [-10.447, -8.309, 16.357], [-6.297, -5.935, 16.351], [-4.915, -8.316, 16.336], [-7.683, -8.305, 16.334], [-9.066, -9.109, 18.504], [-3.535, -9.106, 18.501], [-10.458, -11.46, 18.51], [-6.31, -9.106, 18.516], [-4.918, -11.465, 18.502], [-7.688, -1.998, 18.51], [-7.691, -11.458, 18.502], [-2.142, -1.996, 18.526], [-9.069, -4.378, 18.505], [-4.925, -2.002, 18.506], [-3.545, -4.365, 18.492], [-10.456, -6.73, 18.521], [-6.298, -4.368, 18.544], [-4.92, -6.731, 18.509], [-7.686, -6.734, 18.491]]}}, {"contact_face": "(0001)", "contact_strains_percent": [3.8, -1.9], "area_angstrom2": 73.8, "formula": "As42Ga21In18Re65", "electron_barrier_eV": -0.36, "hole_barrier_eV": 0.88, "interface_energy_J_per_m2": 1.3, "rough_electron_barriers_at_the_semiconductors_upper_and_lower_faces_from_the_field_in_its_middle_eV": [-0.43, -0.3], "k_mesh": [4, 4, 1], "largest_force_eV_per_angstrom": 0.09, "relaxation_settled": true, "thickest_mixed_layer_angstrom": 0.3, "contact_atoms": 65, "contact_atoms_over_3.6_angstrom_from_the_semiconductors": 41, "structure_from_the_learned_potential": {"lattice_angstrom": [[4.154, 5.92, 0.0], [-8.308, 5.92, 0.0], [2.36, -2.051, 40.441]], "species": ["Re", "Re", "Re", "Re", "Re", "Re", "Re", "Re", "Re", "Re", "Re", "Re", "Re", "Re", "Re", "Re", "Re", "Re", "Re", "Re", "Re", "Re", "As", "As", "As", "As", "As", "Ga", "Ga", "Ga", "In", "As", "As", "As", "In", "In", "Ga", "Ga", "Ga", "As", "As", "As", "As", "In", "As", "In", "As", "In", "Ga", "As", "Ga", "As", "Ga", "As", "As", "In", "As", "In", "As", "In", "Ga", "As", "Ga", "As", "Ga", "As", "As", "In", "As", "In", "As", "In", "Ga", "As", "Ga", "As", "Ga", "As", "As", "As", "As", "In", "In", "In", "Ga", "Ga", "Ga", "As", "As", "As", "As", "In", "As", "As", "In", "In", "Ga", "Ga", "Ga", "As", "As", "As", "Re", "Re", "Re", "Re", "Re", "As", "Re", "Re", "Re", "Re", "Re", "Re", "Re", "Re", "Re", "Re", "Re", "Re", "Re", "Re", "Re", "Re", "Re", "Re", "Re", "Re", "Re", "Re", "Re", "Re", "Re", "Re", "Re", "Re", "Re", "Re", "Re", "Re", "Re", "Re", "Re", "Re", "Re", "Re"], "cartesian_positions_angstrom": [[-5.064, 4.156, -15.948], [-0.162, 4.682, -15.931], [-2.815, 5.788, -15.923], [-3.545, 11.163, -15.91], [-5.794, 9.523, -15.909], [-5.401, 6.834, -15.886], [2.127, 6.305, -15.868], [-0.516, 7.395, -15.878], [-2.381, 3.061, -15.864], [0.205, 2.012, -15.849], [-3.164, 8.428, -15.831], [-1.213, 5.947, -13.849], [-3.466, 4.319, -13.836], [1.437, 4.788, -13.822], [-4.206, 9.686, -13.794], [-1.559, 8.633, -13.767], [-6.084, 5.35, -13.756], [-6.415, 8.062, -13.745], [1.072, 7.503, -13.709], [3.755, 6.43, -13.66], [-0.764, 3.3, -13.537], [-3.767, 6.97, -13.488], [-2.629, 3.114, -11.837], [2.084, 6.113, -11.768], [-4.914, 8.418, -11.773], [0.402, 1.971, -11.732], [-1.942, 7.258, -11.707], [-4.642, 5.167, -11.618], [-3.357, 10.991, -11.596], [-0.27, 5.125, -11.575], [-6.167, 8.917, -9.422], [-4.015, 10.444, -9.268], [-4.274, 4.563, -9.244], [-0.004, 4.496, -9.231], [-2.051, 8.696, -9.354], [-2.152, 3.033, -9.218], [-4.084, 11.854, -7.256], [-0.001, 5.913, -7.23], [-4.218, 5.941, -7.216], [-6.223, 7.342, -7.317], [2.085, 7.229, -7.288], [-2.088, 7.207, -7.244], [-4.154, 4.557, -5.193], [-2.077, 8.88, -5.193], [-4.154, 10.478, -5.193], [-6.231, 8.88, -5.193], [0.0, 4.557, -5.193], [-2.077, 2.96, -5.193], [-4.154, 5.92, -3.116], [-2.077, 7.283, -3.116], [-8.308, 5.92, -3.116], [-6.231, 7.283, -3.116], [0.0, 5.92, -3.116], [2.077, 7.283, -3.116], [-4.154, 4.557, -1.038], [-2.077, 8.88, -1.038], [-4.154, 10.478, -1.038], [-6.231, 8.88, -1.038], [0.0, 4.557, -1.038], [-2.077, 2.96, -1.038], [-4.154, 5.92, 1.038], [-2.077, 7.283, 1.038], [-8.308, 5.92, 1.038], [-6.231, 7.283, 1.038], [0.0, 5.92, 1.038], [2.077, 7.283, 1.038], [-4.154, 4.557, 3.116], [-2.077, 8.88, 3.116], [-4.154, 10.478, 3.116], [-6.231, 8.88, 3.116], [0.0, 4.557, 3.116], [-2.077, 2.96, 3.116], [-4.154, 5.92, 5.193], [-2.077, 7.283, 5.193], [-8.308, 5.92, 5.193], [-6.231, 7.283, 5.193], [0.0, 5.92, 5.193], [2.077, 7.283, 5.193], [-4.148, 4.538, 7.267], [-4.179, 10.434, 7.266], [0.011, 4.569, 7.274], [-2.055, 2.971, 7.248], [-2.081, 8.874, 7.265], [-6.258, 8.849, 7.278], [0.028, 5.994, 9.287], [-4.146, 5.928, 9.296], [-4.21, 11.753, 9.34], [-6.278, 7.174, 9.338], [2.108, 7.306, 9.362], [-2.083, 7.304, 9.392], [0.113, 4.589, 11.296], [-1.997, 3.08, 11.339], [-4.135, 4.579, 11.377], [-4.269, 10.385, 11.444], [-6.285, 8.688, 11.437], [-2.065, 8.912, 11.472], [3.103, 5.537, 13.458], [0.321, 5.27, 13.612], [-4.283, 5.328, 13.674], [-6.466, 7.2, 13.727], [-1.826, 7.648, 13.774], [-1.327, 2.375, 13.811], [-0.005, 0.934, 15.507], [-0.781, 6.399, 15.675], [-3.486, 7.524, 15.662], [-1.119, 9.169, 15.663], [1.836, 5.291, 15.699], [-3.671, 10.135, 15.718], [-0.455, 3.72, 15.716], [-6.035, 8.623, 15.749], [-5.684, 5.854, 15.752], [1.374, 8.036, 15.768], [-3.01, 4.802, 15.832], [-1.843, 7.674, 17.787], [-6.765, 7.116, 17.804], [-1.064, 2.234, 17.799], [-4.096, 6.064, 17.841], [3.462, 5.496, 17.877], [0.804, 6.555, 17.875], [1.173, 3.881, 17.878], [-1.416, 4.953, 17.889], [-4.461, 8.741, 17.922], [-3.728, 3.345, 17.907], [-2.19, 10.338, 17.963], [-0.812, 6.426, 20.092], [-1.192, 9.089, 20.118], [-3.832, 10.185, 20.105], [1.849, 5.332, 20.095], [-3.08, 4.806, 20.103], [-5.711, 5.882, 20.088], [-0.056, 1.027, 20.086], [1.476, 8.022, 20.09], [-3.443, 7.488, 20.11], [-6.095, 8.551, 20.088], [-0.43, 3.703, 20.104], [-1.815, 7.645, 22.329], [-2.202, 10.354, 22.318], [3.465, 5.501, 22.322], [0.803, 6.57, 22.293], [-4.106, 6.029, 22.338], [-6.742, 7.106, 22.299], [-1.059, 2.26, 22.328], [-3.707, 3.356, 22.297], [-4.468, 8.731, 22.309], [1.196, 3.885, 22.303], [-1.45, 4.966, 22.264]]}, "structure_relaxed_in_r2scan": {"lattice_angstrom": [[4.154, 5.92, 0.0], [-8.308, 5.92, 0.0], [2.439, -1.947, 40.497]], "species": ["Re", "Re", "Re", "Re", "Re", "Re", "Re", "Re", "Re", "Re", "Re", "Re", "Re", "Re", "Re", "Re", "Re", "Re", "Re", "Re", "Re", "Re", "As", "As", "As", "As", "As", "Ga", "Ga", "Ga", "In", "As", "As", "As", "In", "In", "Ga", "Ga", "Ga", "As", "As", "As", "As", "In", "As", "In", "As", "In", "Ga", "As", "Ga", "As", "Ga", "As", "As", "In", "As", "In", "As", "In", "Ga", "As", "Ga", "As", "Ga", "As", "As", "In", "As", "In", "As", "In", "Ga", "As", "Ga", "As", "Ga", "As", "As", "As", "As", "In", "In", "In", "Ga", "Ga", "Ga", "As", "As", "As", "As", "In", "As", "As", "In", "In", "Ga", "Ga", "Ga", "As", "As", "As", "Re", "Re", "Re", "Re", "Re", "As", "Re", "Re", "Re", "Re", "Re", "Re", "Re", "Re", "Re", "Re", "Re", "Re", "Re", "Re", "Re", "Re", "Re", "Re", "Re", "Re", "Re", "Re", "Re", "Re", "Re", "Re", "Re", "Re", "Re", "Re", "Re", "Re", "Re", "Re", "Re", "Re", "Re", "Re"], "cartesian_positions_angstrom": [[-5.058, 4.173, -15.987], [-0.18, 4.68, -15.931], [-2.819, 5.803, -15.934], [-3.541, 11.173, -15.927], [-5.792, 9.557, -15.965], [-5.369, 6.845, -15.918], [2.108, 6.307, -15.941], [-0.516, 7.399, -15.93], [-2.394, 3.066, -15.891], [0.199, 2.021, -15.916], [-3.15, 8.451, -15.852], [-1.19, 5.971, -13.894], [-3.48, 4.322, -13.884], [1.429, 4.82, -13.875], [-4.232, 9.677, -13.84], [-1.538, 8.627, -13.803], [-6.09, 5.328, -13.821], [-6.439, 8.036, -13.882], [1.123, 7.516, -13.793], [3.723, 6.441, -13.734], [-0.79, 3.291, -13.584], [-3.772, 6.988, -13.469], [-2.656, 3.103, -11.861], [2.058, 6.133, -11.774], [-5.016, 8.421, -11.819], [0.448, 1.918, -11.787], [-1.92, 7.249, -11.728], [-4.626, 5.255, -11.647], [-3.351, 10.998, -11.657], [-0.25, 5.009, -11.631], [-6.14, 8.946, -9.375], [-4.019, 10.499, -9.308], [-4.266, 4.579, -9.264], [-0.017, 4.478, -9.242], [-2.062, 8.715, -9.356], [-2.163, 3.003, -9.233], [-4.082, 11.856, -7.266], [-0.011, 5.91, -7.25], [-4.22, 5.929, -7.233], [-6.218, 7.345, -7.293], [2.079, 7.227, -7.265], [-2.098, 7.214, -7.235], [-4.154, 4.557, -5.193], [-2.077, 8.88, -5.193], [-4.154, 10.478, -5.193], [-6.231, 8.88, -5.193], [0.0, 4.557, -5.193], [-2.077, 2.96, -5.193], [-4.154, 5.92, -3.116], [-2.077, 7.283, -3.116], [-8.308, 5.92, -3.116], [-6.231, 7.283, -3.116], [0.0, 5.92, -3.116], [2.077, 7.283, -3.116], [-4.154, 4.557, -1.038], [-2.077, 8.88, -1.038], [-4.154, 10.478, -1.038], [-6.231, 8.88, -1.038], [0.0, 4.557, -1.038], [-2.077, 2.96, -1.038], [-4.154, 5.92, 1.038], [-2.077, 7.283, 1.038], [-8.308, 5.92, 1.038], [-6.231, 7.283, 1.038], [0.0, 5.92, 1.038], [2.077, 7.283, 1.038], [-4.154, 4.557, 3.116], [-2.077, 8.88, 3.116], [-4.154, 10.478, 3.116], [-6.231, 8.88, 3.116], [0.0, 4.557, 3.116], [-2.077, 2.96, 3.116], [-4.154, 5.92, 5.193], [-2.077, 7.283, 5.193], [-8.308, 5.92, 5.193], [-6.231, 7.283, 5.193], [0.0, 5.92, 5.193], [2.077, 7.283, 5.193], [-4.153, 4.544, 7.25], [-4.178, 10.45, 7.264], [0.014, 4.576, 7.258], [-2.055, 2.975, 7.256], [-2.087, 8.873, 7.278], [-6.254, 8.846, 7.3], [0.025, 5.982, 9.29], [-4.168, 5.928, 9.291], [-4.196, 11.74, 9.373], [-6.279, 7.203, 9.363], [2.111, 7.284, 9.327], [-2.094, 7.287, 9.37], [0.063, 4.599, 11.296], [-2.027, 3.051, 11.31], [-4.165, 4.555, 11.338], [-4.253, 10.446, 11.508], [-6.28, 8.75, 11.469], [-2.105, 8.886, 11.459], [3.103, 5.688, 13.514], [0.315, 5.266, 13.638], [-4.52, 5.116, 13.677], [-6.403, 7.251, 13.745], [-1.771, 7.684, 13.792], [-1.273, 2.471, 13.796], [0.025, 1.024, 15.516], [-0.729, 6.49, 15.716], [-3.484, 7.565, 15.657], [-1.008, 9.275, 15.624], [1.822, 5.396, 15.753], [-3.66, 10.196, 15.784], [-0.407, 3.789, 15.747], [-6.011, 8.7, 15.751], [-5.606, 5.963, 15.814], [1.416, 8.136, 15.742], [-2.934, 4.882, 15.794], [-1.779, 7.763, 17.747], [-6.724, 7.185, 17.804], [-1.029, 2.32, 17.777], [-3.997, 6.138, 17.832], [3.5, 5.572, 17.867], [0.848, 6.636, 17.88], [1.176, 3.947, 17.892], [-1.39, 5.045, 17.9], [-4.434, 8.807, 17.948], [-3.642, 3.434, 17.862], [-2.064, 10.406, 17.987], [-0.739, 6.543, 20.119], [-1.115, 9.189, 20.142], [-3.751, 10.296, 20.156], [1.913, 5.448, 20.102], [-2.998, 4.911, 20.14], [-5.644, 5.99, 20.12], [0.009, 1.134, 20.088], [1.541, 8.151, 20.139], [-3.363, 7.584, 20.137], [-6.009, 8.662, 20.084], [-0.358, 3.808, 20.133], [-1.783, 7.713, 22.354], [-2.133, 10.412, 22.281], [3.526, 5.584, 22.298], [0.843, 6.633, 22.281], [-4.05, 6.092, 22.355], [-6.687, 7.178, 22.268], [-1.02, 2.32, 22.32], [-3.655, 3.406, 22.295], [-4.441, 8.804, 22.273], [1.238, 3.963, 22.307], [-1.41, 5.037, 22.23]]}}, {"contact_face": "(0001)", "contact_strains_percent": [4.4, -2.5], "area_angstrom2": 73.8, "formula": "As42Ga21In18Re66", "electron_barrier_eV": -0.31, "hole_barrier_eV": 0.83, "interface_energy_J_per_m2": 1.28, "k_mesh": [4, 4, 1], "largest_force_eV_per_angstrom": 0.113, "relaxation_settled": true, "thickest_mixed_layer_angstrom": 0.0, "contact_atoms": 66, "contact_atoms_over_3.6_angstrom_from_the_semiconductors": 44, "structure_from_the_learned_potential": {"lattice_angstrom": [[4.154, 5.92, 0.0], [-8.308, 5.92, 0.0], [2.006, -2.632, 40.47]], "species": ["Re", "Re", "Re", "Re", "Re", "Re", "Re", "Re", "Re", "Re", "Re", "Re", "Re", "Re", "Re", "Re", "Re", "Re", "Re", "Re", "Re", "Re", "As", "As", "As", "Ga", "As", "Ga", "Ga", "As", "In", "In", "As", "As", "In", "Ga", "Ga", "Ga", "As", "As", "As", "As", "In", "As", "In", "As", "In", "Ga", "As", "Ga", "As", "Ga", "As", "As", "In", "As", "In", "As", "In", "Ga", "As", "Ga", "As", "Ga", "As", "As", "In", "As", "In", "As", "In", "Ga", "As", "Ga", "As", "Ga", "As", "As", "As", "As", "In", "In", "In", "Ga", "Ga", "Ga", "As", "As", "As", "In", "As", "As", "As", "In", "In", "Ga", "Ga", "Ga", "As", "As", "As", "As", "As", "Re", "Re", "Re", "Re", "Re", "Re", "Re", "Re", "Re", "Re", "Re", "Re", "Re", "Re", "Re", "Re", "Re", "Re", "Re", "Re", "Re", "Re", "Re", "Re", "Re", "Re", "Re", "Re", "Re", "Re", "Re", "Re", "Re", "Re", "Re", "Re", "Re", "Re", "Re", "Re", "Re", "Re", "Re", "Re"], "cartesian_positions_angstrom": [[1.543, 6.324, -15.887], [-4.869, 10.1, -15.867], [0.767, 3.59, -15.866], [-1.129, 5.787, -15.844], [-5.652, 7.366, -15.843], [-2.246, 10.599, -15.824], [-3.765, 5.225, -15.831], [-1.843, 3.074, -15.802], [-3.0, 7.921, -15.782], [-0.369, 8.454, -15.792], [0.011, 0.954, -15.734], [0.435, 5.162, -13.835], [-6.03, 8.994, -13.789], [-2.276, 4.662, -13.718], [-4.22, 6.784, -13.709], [1.206, 7.844, -13.703], [-6.795, 6.22, -13.658], [-4.91, 4.109, -13.644], [2.966, 5.724, -13.637], [-3.403, 9.518, -13.604], [-1.508, 7.299, -13.587], [-0.342, 2.551, -13.474], [-0.274, 8.385, -11.748], [-6.857, 7.823, -11.731], [-3.175, 7.887, -11.702], [-0.851, 4.912, -11.644], [-1.599, 1.377, -11.612], [-3.635, 5.218, -11.544], [-3.919, 11.111, -11.533], [-0.06, 4.582, -9.355], [-6.254, 8.951, -9.403], [-2.003, 8.829, -9.383], [-4.092, 10.427, -9.24], [-4.088, 4.54, -9.214], [-2.047, 2.84, -9.306], [-0.044, 5.911, -7.246], [-4.132, 11.858, -7.233], [-4.144, 5.956, -7.229], [-6.229, 7.314, -7.331], [-2.068, 7.284, -7.284], [2.064, 7.205, -7.239], [-4.154, 4.557, -5.193], [-2.077, 8.88, -5.193], [-4.154, 10.478, -5.193], [-6.231, 8.88, -5.193], [0.0, 4.557, -5.193], [-2.077, 2.96, -5.193], [-4.154, 5.92, -3.116], [-2.077, 7.283, -3.116], [-8.308, 5.92, -3.116], [-6.231, 7.283, -3.116], [0.0, 5.92, -3.116], [2.077, 7.283, -3.116], [-4.154, 4.557, -1.038], [-2.077, 8.88, -1.038], [-4.154, 10.478, -1.038], [-6.231, 8.88, -1.038], [0.0, 4.557, -1.038], [-2.077, 2.96, -1.038], [-4.154, 5.92, 1.038], [-2.077, 7.283, 1.038], [-8.308, 5.92, 1.038], [-6.231, 7.283, 1.038], [0.0, 5.92, 1.038], [2.077, 7.283, 1.038], [-4.154, 4.557, 3.116], [-2.077, 8.88, 3.116], [-4.154, 10.478, 3.116], [-6.231, 8.88, 3.116], [0.0, 4.557, 3.116], [-2.077, 2.96, 3.116], [-4.154, 5.92, 5.193], [-2.077, 7.283, 5.193], [-8.308, 5.92, 5.193], [-6.231, 7.283, 5.193], [0.0, 5.92, 5.193], [2.077, 7.283, 5.193], [-4.158, 4.512, 7.23], [-0.003, 4.543, 7.27], [-4.153, 10.488, 7.296], [-6.228, 8.897, 7.254], [-2.091, 8.864, 7.264], [-2.074, 2.937, 7.283], [-4.185, 5.893, 9.244], [-4.163, 11.913, 9.328], [0.046, 5.88, 9.345], [-2.076, 7.172, 9.308], [-6.211, 7.27, 9.335], [2.052, 7.307, 9.427], [-2.125, 8.928, 11.174], [-4.264, 4.616, 11.311], [0.05, 4.373, 11.327], [-4.189, 10.507, 11.348], [-6.154, 8.737, 11.488], [-2.188, 2.97, 11.541], [-4.956, 5.382, 13.644], [0.324, 4.972, 13.662], [-3.956, 11.012, 13.709], [-1.638, 8.55, 13.772], [1.206, 7.501, 13.8], [-4.842, 8.046, 13.805], [-0.027, 1.978, 13.822], [-2.322, 5.572, 13.837], [-2.902, 7.423, 15.555], [-2.12, 10.189, 15.635], [1.669, 5.835, 15.758], [-1.73, 2.622, 15.75], [0.941, 3.193, 15.799], [-4.77, 9.609, 15.79], [-0.259, 8.047, 15.812], [0.142, 0.492, 15.882], [-3.605, 4.764, 15.891], [-0.985, 5.316, 15.924], [-5.543, 6.919, 15.93], [-3.256, 9.036, 17.864], [1.27, 7.428, 17.922], [-1.41, 6.937, 17.924], [-0.256, 2.08, 17.952], [-4.005, 6.366, 17.952], [-0.652, 9.591, 17.946], [3.14, 5.275, 17.951], [-5.911, 8.523, 17.977], [-2.13, 4.174, 17.981], [0.526, 4.732, 18.0], [-6.669, 5.773, 18.012], [-2.129, 10.114, 20.193], [-2.883, 7.461, 20.216], [-3.65, 4.755, 20.198], [-8.178, 6.384, 20.186], [-4.75, 9.6, 20.187], [-5.52, 6.902, 20.186], [-1.75, 2.594, 20.223], [1.651, 5.845, 20.206], [0.897, 3.142, 20.222], [-0.235, 7.985, 20.173], [-1.002, 5.31, 20.177], [-3.252, 9.054, 22.408], [-4.019, 6.354, 22.403], [-0.635, 9.574, 22.417], [3.144, 5.293, 22.411], [-5.904, 8.501, 22.392], [-6.671, 5.796, 22.362], [1.26, 7.424, 22.406], [0.498, 4.752, 22.393], [-0.246, 2.036, 22.411], [-1.367, 6.883, 22.396], [-2.132, 4.21, 22.397]]}, "structure_relaxed_in_r2scan": {"lattice_angstrom": [[4.154, 5.92, 0.0], [-8.308, 5.92, 0.0], [1.995, -2.62, 40.531]], "species": ["Re", "Re", "Re", "Re", "Re", "Re", "Re", "Re", "Re", "Re", "Re", "Re", "Re", "Re", "Re", "Re", "Re", "Re", "Re", "Re", "Re", "Re", "As", "As", "As", "Ga", "As", "Ga", "Ga", "As", "In", "In", "As", "As", "In", "Ga", "Ga", "Ga", "As", "As", "As", "As", "In", "As", "In", "As", "In", "Ga", "As", "Ga", "As", "Ga", "As", "As", "In", "As", "In", "As", "In", "Ga", "As", "Ga", "As", "Ga", "As", "As", "In", "As", "In", "As", "In", "Ga", "As", "Ga", "As", "Ga", "As", "As", "As", "As", "In", "In", "In", "Ga", "Ga", "Ga", "As", "As", "As", "In", "As", "As", "As", "In", "In", "Ga", "Ga", "Ga", "As", "As", "As", "As", "As", "Re", "Re", "Re", "Re", "Re", "Re", "Re", "Re", "Re", "Re", "Re", "Re", "Re", "Re", "Re", "Re", "Re", "Re", "Re", "Re", "Re", "Re", "Re", "Re", "Re", "Re", "Re", "Re", "Re", "Re", "Re", "Re", "Re", "Re", "Re", "Re", "Re", "Re", "Re", "Re", "Re", "Re", "Re", "Re"], "cartesian_positions_angstrom": [[1.543, 6.351, -15.917], [-4.849, 10.114, -15.875], [0.792, 3.602, -15.815], [-1.112, 5.81, -15.878], [-5.636, 7.407, -15.872], [-2.242, 10.615, -15.873], [-3.769, 5.234, -15.857], [-1.81, 3.094, -15.868], [-2.984, 7.936, -15.79], [-0.353, 8.478, -15.796], [0.017, 0.967, -15.742], [0.475, 5.18, -13.84], [-6.017, 8.961, -13.767], [-2.28, 4.71, -13.797], [-4.174, 6.81, -13.766], [1.225, 7.885, -13.794], [-6.753, 6.255, -13.742], [-4.883, 4.098, -13.661], [2.986, 5.753, -13.698], [-3.401, 9.525, -13.634], [-1.475, 7.285, -13.641], [-0.331, 2.598, -13.435], [-0.228, 8.329, -11.757], [-6.874, 7.768, -11.708], [-3.142, 7.91, -11.715], [-0.97, 4.772, -11.662], [-1.651, 1.356, -11.644], [-3.672, 5.211, -11.577], [-3.797, 11.122, -11.597], [-0.075, 4.571, -9.37], [-6.266, 8.95, -9.4], [-2.062, 8.84, -9.347], [-4.122, 10.466, -9.266], [-4.13, 4.548, -9.227], [-2.088, 2.839, -9.282], [-0.055, 5.894, -7.264], [-4.132, 11.858, -7.244], [-4.157, 5.946, -7.236], [-6.23, 7.321, -7.313], [-2.08, 7.275, -7.26], [2.053, 7.2, -7.222], [-4.154, 4.557, -5.193], [-2.077, 8.88, -5.193], [-4.154, 10.478, -5.193], [-6.231, 8.88, -5.193], [0.0, 4.557, -5.193], [-2.077, 2.96, -5.193], [-4.154, 5.92, -3.116], [-2.077, 7.283, -3.116], [-8.308, 5.92, -3.116], [-6.231, 7.283, -3.116], [0.0, 5.92, -3.116], [2.077, 7.283, -3.116], [-4.154, 4.557, -1.038], [-2.077, 8.88, -1.038], [-4.154, 10.478, -1.038], [-6.231, 8.88, -1.038], [0.0, 4.557, -1.038], [-2.077, 2.96, -1.038], [-4.154, 5.92, 1.038], [-2.077, 7.283, 1.038], [-8.308, 5.92, 1.038], [-6.231, 7.283, 1.038], [0.0, 5.92, 1.038], [2.077, 7.283, 1.038], [-4.154, 4.557, 3.116], [-2.077, 8.88, 3.116], [-4.154, 10.478, 3.116], [-6.231, 8.88, 3.116], [0.0, 4.557, 3.116], [-2.077, 2.96, 3.116], [-4.154, 5.92, 5.193], [-2.077, 7.283, 5.193], [-8.308, 5.92, 5.193], [-6.231, 7.283, 5.193], [0.0, 5.92, 5.193], [2.077, 7.283, 5.193], [-4.153, 4.523, 7.221], [-0.005, 4.557, 7.265], [-4.149, 10.502, 7.282], [-6.228, 8.909, 7.256], [-2.086, 8.868, 7.272], [-2.074, 2.939, 7.29], [-4.184, 5.896, 9.248], [-4.159, 11.921, 9.323], [0.043, 5.877, 9.359], [-2.071, 7.177, 9.292], [-6.209, 7.277, 9.304], [2.05, 7.312, 9.412], [-2.112, 8.951, 11.145], [-4.278, 4.676, 11.339], [0.03, 4.381, 11.344], [-4.186, 10.522, 11.331], [-6.146, 8.763, 11.438], [-2.222, 2.98, 11.536], [-4.993, 5.397, 13.721], [0.352, 4.931, 13.716], [-3.951, 10.942, 13.74], [-1.659, 8.568, 13.784], [1.182, 7.484, 13.77], [-4.877, 8.091, 13.808], [-0.027, 1.915, 13.799], [-2.309, 5.61, 13.814], [-2.898, 7.417, 15.548], [-2.119, 10.148, 15.735], [1.65, 5.85, 15.83], [-1.746, 2.582, 15.749], [0.907, 3.161, 15.792], [-4.813, 9.618, 15.835], [-0.264, 8.024, 15.86], [0.138, 0.459, 15.88], [-3.599, 4.75, 15.888], [-1.0, 5.263, 15.937], [-5.516, 6.915, 15.964], [-3.278, 9.02, 17.859], [1.27, 7.414, 17.922], [-1.427, 6.899, 17.954], [-0.239, 2.049, 17.92], [-4.0, 6.322, 17.946], [-0.649, 9.568, 17.961], [3.142, 5.273, 17.987], [-5.923, 8.49, 18.016], [-2.136, 4.161, 17.991], [0.518, 4.712, 17.984], [-6.678, 5.755, 17.992], [-2.107, 10.138, 20.24], [-2.868, 7.48, 20.283], [-3.622, 4.793, 20.251], [-8.15, 6.41, 20.253], [-4.73, 9.623, 20.23], [-5.503, 6.93, 20.21], [-1.725, 2.644, 20.241], [1.675, 5.867, 20.238], [0.911, 3.185, 20.281], [-0.202, 8.025, 20.239], [-0.974, 5.344, 20.207], [-3.269, 9.035, 22.421], [-4.033, 6.341, 22.414], [-0.64, 9.558, 22.42], [3.117, 5.264, 22.406], [-5.914, 8.46, 22.382], [-6.667, 5.772, 22.359], [1.248, 7.42, 22.4], [0.485, 4.718, 22.421], [-0.258, 2.014, 22.423], [-1.392, 6.872, 22.387], [-2.133, 4.194, 22.387]]}}], "notes_on_the_results": {"notes": ["in cells 2 and 3 the two interfaces together are rich in the semiconductor's anions, as the search could choose among a face's endings and add atoms; a real contact with fewer to draw on could have another barrier", "at electron barriers under 0.17 eV the Fermi level is inside r²SCAN's own conduction band, whose electrons may hold the barrier up", "the search could add or remove atoms at the chemical potentials given, as if from a reservoir, and the interface energy includes what that gained; had the two crystals been their only source, with pure elements left over or the alloy's proportions shifted, the same cells would give 1.41 J/m², or less if those elements reacted in turn", "the calculated gap is 0.2 to 0.4 eV narrower than the measured one"]}, "run_times": ["structure search with the learned potential PET-MAD, 4 runs (141 to 183 atoms): 879 to 1,309 s each on 16 vCPUs (AMD EPYC).", "r²SCAN relaxation in our DFT code (183 atoms): 633 s on 60 vCPUs (Intel Xeon).", "r²SCAN single point in our DFT code (183 atoms): 595 s on 60 vCPUs (Intel Xeon).", "r²SCAN relaxation in our DFT code, 2 runs (146 to 147 atoms): 521 to 683 s each on 16 vCPUs (AMD EPYC).", "r²SCAN single point in our DFT code, 2 runs (146 to 147 atoms): 231 to 256 s each on 60 vCPUs (Intel Xeon)."]}